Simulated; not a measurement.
{"formula": "PtAg2Zn5", "space_group": "I4/mmm", "property": "electric field gradients and quadrupole couplings", "method": {"name": "r²SCAN", "program": "dft", "known_error": "These runs use's own PAW data, which differ from the ground state's."}, "notes": ["The gradients are for atoms at rest. Vzz is the tensor's principal value of largest size. A coupling is the size of eQVzz/h, for the isotope's tabulated quadrupole moment Q (Stone, IAEA, INDC(NDS)-0833, 2021). A site's number counts its element's sites in the structure's order.", "Spin–orbit coupling is left out, which can move the gradients at and beside Pt. In our tests it moved some heavy elements' by next to nothing, and Bi's in Bi₂Se₃ by over half.", "We haven't compared a gradient at Pt with measurement, so the known error doesn't cover it."], "caution": "Some of these results are doubtful; see the notes after them.", "values": {"sites": {"Pt": {"Vzz_1e21_V_per_m2": -1.75, "asymmetry": 0.0, "Vzz_axis": "along c"}, "Ag": {"Vzz_1e21_V_per_m2": 3.83, "asymmetry": 0.0}, "Zn1": {"Vzz_1e21_V_per_m2": 3.83, "asymmetry": 0.0, "isotope": "67Zn", "quadrupole_coupling_size_MHz": 11.3, "highest_NQR_line_MHz": 3.39}, "Zn2": {"Vzz_1e21_V_per_m2": 2.14, "asymmetry": 0.74, "isotope": "67Zn", "quadrupole_coupling_size_MHz": 6.32, "highest_NQR_line_MHz": 1.74}}}, "structure": {"cell": {"a": 4.007, "c": 14.705}, "sites": [["Pt", "2a", 0, 0, 0], ["Ag", "4e", 0, 0, 0.2494], ["Zn", "2b", 0, 0, 0.5], ["Zn", "8g", 0, 0.5, 0.119]], "relaxed_in": "r²SCAN", "starting_structure": "a calculated one from the Alexandria database"}, "ground_state": {"method": "r²SCAN", "program": "dft", "energy_above_hull_meV_per_atom": 31, "magnetic_order": "none"}, "notes_on_the_results": {"notes": ["By Löwdin's projections in the DFT code, Pt's d orbitals hold 9.37 electrons, and dxy + dx²−y² − (dxz + dyz)/2 − dz² is +0.01, with z along the axis of Vzz. These counts move charge from anions to cations, so they compare only between sites with like neighbours, and to about 0.03 electron. A positive imbalance makes Vzz more positive, but uneven p orbitals, which aren't counted, often outweigh it.", "The gradient at Pt is what is left of large parts that cancel.", "At Ag, Zn1 and Zn2, a coarser mesh of k-points may change the gradient by up to a quarter, or by 0.04 × 10²¹ V/m² where it is small."]}, "run_times": {"this_property": ["r²SCAN single point with electric field gradients (8 atoms, 3,200 k-points): 27 s on 4 vCPUs (Intel Xeon).", "r²SCAN single point with electric field gradients on a coarser k-mesh as a check (8 atoms, 1,728 k-points): 20 s on 4 vCPUs (Intel Xeon).", "r²SCAN single point (8 atoms, 800 k-points): 24 s on 4 vCPUs (AMD EPYC).", "Together these used 4.7 vCPU-minutes."]}}